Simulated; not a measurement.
{"formula": "Ba2Sr3Ge3Si4", "space_group": "P-62m", "property": "relaxed structure and formation energy", "method": {"name": "r²SCAN", "program": "dft", "known_error": "On alloys and other crystals with few anions or none in our tests, it missed measured formation enthalpies by 0.05 eV per atom and volumes by 1.5% on average. Its competing phases and elements may have used one too. Put on one zero, their energies agreed within 0.13 meV per atom in nine of ten, but about one magnetic run in fifty ended in another state."}, "notes": ["A learned potential took the relaxation's first steps, and DFT finished it. No distortion of lower symmetry was looked for, except any that an order of spins or orbitals brings, so the crystal may be unstable against one.", "The hull is built from a list of measured and predicted phases of these elements, in the same method. Most of those were relaxed by a learned potential and then loosely by DFT, which in a few left the potential's cell as it was.", "The states at the Fermi level are averaged over about 0.1 eV.", "A label such as Si1 counts that element's sites, in the structure's order.", "Our list of phases has no other structure of this formula, so none was compared."], "values": {"formation_energy_eV_per_atom": -0.587, "energy_above_hull_meV_per_atom": 2, "cohesive_energy_eV_per_atom": 3.9, "band_gap_eV": 0.0, "states_at_fermi_level_per_eV_per_atom": 0.24, "unenhanced_sommerfeld_coefficient_mJ_per_K2_per_mol_of_atoms": 0.57, "density_g_per_cm3": 4.42, "volume_Å3_per_atom": 27.19, "magnetic_order": "none", "dimensions_of_bonding": 3, "is_polar": false, "nearest_neighbours_Å": {"Si–Si": 2.42, "Ge–Si": 2.53, "Sr–Si": 3.21, "Ba–Ge": 3.57}, "neighbours": {"Ba": "6 Ge at 3.57 Å, 3 Si at 3.57 Å, 6 Sr at 4.15 Å and 2 Ba at 4.22 Å", "Sr": "6 Si at 3.21 Å, 3 Ge (1 at 3.21 and 2 at 3.35 Å) and 4 Ba at 4.15 Å", "Ge": "2 Si at 2.53 Å (113° apart), 3 Sr (1 at 3.21 and 2 at 3.35 Å) and 4 Ba at 3.57 Å", "Si1": "3 Si at 2.42 Å and 6 Sr at 3.21 Å", "Si2": "1 Si at 2.42 Å, 2 Ge at 2.53 Å, 4 Sr at 3.21 Å and 2 Ba at 3.57 Å"}, "lowest_mixture_of_other_formulas": [{"formula": "BaSi2", "space_group": "Pnma", "share_of_atoms": 0.5, "formation_energy_eV_per_atom": -0.456, "structure_is_from": "the Materials Project"}, {"formula": "SrGe", "space_group": "Cmcm", "share_of_atoms": 0.5, "formation_energy_eV_per_atom": -0.721, "structure_is_from": "the Materials Project"}], "energy_above_that_mixture_meV_per_atom": 2}, "structure": {"cell": {"a": 9.454, "c": 4.216}, "sites": [["Ba", "2c", "1/3", "2/3", 0], ["Sr", "3g", 0.2562, 0, 0.5], ["Ge", "3g", 0.5961, 0, 0.5], ["Si", "1a", 0, 0, 0], ["Si", "3f", 0.744, 0, 0]], "relaxed_in": "r²SCAN", "before_relaxation": {"source": "a calculated one, made by putting other elements into a structure from the Materials Project or the Crystallography Open Database and relaxing it with the learned potential PET-OMat", "space_group": "P-62m", "cell": {"a": 9.453, "c": 4.294}, "sites": [["Ba", "2c", "1/3", "2/3", 0], ["Sr", "3g", 0.2539, 0, 0.5], ["Ge", "3g", 0.5963, 0, 0.5], ["Si", "1a", 0, 0, 0], ["Si", "3f", 0.7408, 0, 0]]}}, "notes_on_the_results": {"notes": ["The formation energy is relative to bcc Ba, fcc Sr (ferromagnetic in r²SCAN, unlike the real metal; the moments lower that metal by about 8 meV per Sr atom), diamond Ge and diamond Si.", "No moments survive from a start with parallel spins.", "It has no gap, as the valence and conduction bands overlap, by at least 0.68 eV."]}, "run_times": {"relaxation_and_ground_state": ["The learned potential PET-MAD, first guess at the structure, which DFT may not use (12 atoms): 13 s on 4 vCPUs (Intel Xeon).", "r²SCAN single point, 4 runs (12 atoms): from 18 s (144 k-points, light settings) to 36 s (324 k-points) on 4 vCPUs (AMD EPYC), summing to 1.7 min.", "r²SCAN relaxation (12 atoms, 144 k-points, 5 steps): 14 s on 16 vCPUs (AMD EPYC).", "r²SCAN single point with band energies, 2 runs (12 atoms, 250 k-points): 23 s (bands at 92 k-points) and 37 s (bands at 230 k-points) on 16 vCPUs (AMD EPYC).", "r²SCAN single point with band energies, 2 runs (12 atoms, 250 k-points, bands at 21 k-points): 32 to 50 s each on 4 vCPUs (AMD EPYC).", "Together these used 33 vCPU-minutes."]}}